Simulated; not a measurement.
{"formula": "BaCaLaBiO6", "space_group": "P-1", "property": "band gap under pressure", "method": {"name": "r²SCAN, from cells of slightly less and more volume with the shape and atoms relaxed, at 0 K", "program": "dft", "known_error": "In our tests of r²SCAN on nine mostly stiff crystals without moments, the gap's dE/d ln V was on average 1.0 eV from the measured one and its dE/dP 7 meV per GPa, though a soft crystal's error per GPa can be many times that."}, "notes": ["The slopes leave out spin–orbit coupling, which can change them.", "The remaining notes are on the crystal's structure and ground state.", "The gap in r²SCAN is typically 20 to 30% too narrow, by our tests."], "structure": {"cell": {"a": 6.027, "b": 6.125, "c": 8.689, "alpha": 90.04, "beta": 90.36, "gamma": 90.19}, "sites": [["Ba", "2i", 0.0078, 0.5381, 0.7506], ["Ca", "2i", 0.4973, 0.0349, 0.7518], ["La", "1a", 0, 0, 0], ["La", "1h", 0.5, 0.5, 0.5], ["Bi", "1b", 0, 0, 0.5], ["Bi", "1e", 0.5, 0.5, 0], ["O", "2i", 0.116, 0.0067, 0.2673], ["O", "2i", 0.1803, 0.2868, 0.537], ["O", "2i", 0.2084, 0.3183, 0.9747], ["O", "2i", 0.2884, 0.8224, 0.5674], ["O", "2i", 0.3302, 0.7935, 0.9354], ["O", "2i", 0.4331, 0.5757, 0.2336]], "relaxed_in": "r²SCAN", "starting_structure": "a calculated one from the Materials Project"}, "values": {"gap_slope_with_pressure_meV_per_GPa": 42.8, "gap_slope_with_log_volume_eV": -4.9, "least_direct_gap_slope_with_log_volume_eV": -5.64, "hydrostatic_bulk_modulus_GPa": 114}, "ground_state": {"method": "r²SCAN", "program": "dft", "energy_above_hull_meV_per_atom": 62, "band_gap_eV": 2.48, "band_gap_with_spin_orbit_eV": 2.49, "magnetic_order": "none"}, "notes_on_the_results": {"notes": ["With 2% less and more volume (steps of 0.02 in ln V), and the shape and atoms relaxed, the pressure changes by +2.38 and −2.20 GPa, which is a bulk modulus of 114 GPa. Each 1% of volume changes a by 0.36%, b by 0.25% and c by 0.38%, and the angles too.", "The r²SCAN gap changes by +97 meV when squeezed and by −99 meV when stretched, so dE/d ln V is −4.90 eV and dE/dP is 42.8 meV per GPa.", "The least direct gap changes by +108 meV when squeezed and by −118 meV when stretched, so its dE/d ln V is −5.64 eV and its dE/dP is 49.2 meV per GPa.", "The remaining notes are on the crystal's structure and ground state.", "Another structure of this formula, one from the Materials Project in space group P4_2/nnm, lies 45 meV per atom below the crystal."]}, "run_times": {"this_property": ["r²SCAN relaxation in a fixed cell, 9 runs (20 atoms, 108 k-points): from 14 s (3 steps) to 56 s (5 steps) on 16 vCPUs, summing to 4.5 min.", "r²SCAN single point with band energies, 3 runs (20 atoms, 36 k-points): from 6 s (bands at 36 k-points) to 23 s (bands at 67 k-points) on 16 vCPUs, summing to 36 s.", "Together these used 81 vCPU-minutes."]}}